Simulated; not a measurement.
{"formula": "Rb2GaAlS4", "space_group": "Fddd", "property": "band gap", "method": {"name": "HSE06, without phonons or spin–orbit coupling, but for the values that name the coupling", "program": "dft", "known_error": "In our tests on crystals other than halides to which it gave 4 to 6 eV, HSE06 missed 14 measured band gaps by 0.4 eV on average, nearly always too narrow, and 28 edges of absorption by as much, either way."}, "values": {"band_gap_eV": 4.14, "gap_type": "direct", "valence_top_at": "Γ", "conduction_bottom_at": "Γ", "least_direct_gap_eV": 4.14, "band_gap_with_spin_orbit_eV": 4.14}, "structure": {"origin_choice": 2, "cell": {"a": 5.761, "b": 13.247, "c": 23.266}, "sites": [["Rb", "16g", 0.125, 0.125, 0.4461], ["Ga", "8a", 0.125, 0.125, 0.125], ["Al", "8b", 0.125, 0.125, 0.625], ["S", "32h", 0.1206, 0.2804, 0.9275]], "relaxed_in": "r²SCAN+rVV10", "starting_structure": "a calculated one from the Alexandria database"}, "ground_state": {"method": "r²SCAN+rVV10", "program": "dft", "energy_above_hull_meV_per_atom": 47, "band_gap_eV": 3.51, "magnetic_order": "none"}, "notes_on_the_results": {"notes": ["Spin–orbit coupling doesn't change the gap in r²SCAN on this structure, and so is taken not to change HSE06's."]}, "run_times": {"this_property": ["HSE06 single point with band energies (16 atoms, 15 k-points, bands at 6 k-points): 10 s on 16 vCPUs (AMD EPYC).", "r²SCAN single point, 2 runs (16 atoms): 5 s (20 k-points) and 14 s (120 k-points) on 4 vCPUs (AMD EPYC).", "r²SCAN single point with band energies (16 atoms, 20 k-points, bands at 42 k-points): 18 s on 16 vCPUs (Intel Xeon).", "r²SCAN single point with band energies (16 atoms, 20 k-points, bands at 9 k-points): 26 s on 4 vCPUs (Intel Xeon).", "r²SCAN+SOC single point with band energies (16 atoms, 20 k-points, with a search for the band edges over many further k-points): 10 s on 16 vCPUs (AMD EPYC).", "Together these used 13 vCPU-minutes.", "Of these, the runs added for a study of the band edges with spin–orbit coupling (methods run: r²SCAN, r²SCAN+SOC) used 10 vCPU-minutes.", "A calculation may also rest on runs that weren't added for it."]}}